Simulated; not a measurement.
{"formula": "CsIO3", "space_group": "R3m", "property": "Raman spectrum", "method": {"name": "harmonic modes at Γ, from force constants, Born charges and Raman tensors by perturbation theory in r²SCAN, with Placzek's formula for a powder's areas at 532 nm and 300 K, off resonance", "program": "The DFT code, with our own scripts for the modes, their symmetries and their areas", "known_error": "In our tests on 40 insulators, half of 110 measured Raman lines were met within 1.4%, and nine in ten within 7%; the line of largest area was the one that is measured strongest in 8 of 10 crystals (whose spectra we took from memory), and no efficiency was set against a measured one."}, "notes": ["Strongest means of largest area. Widths aren't calculated, and a narrow line may stand taller.", "Only a few kinds of bond are examined in naming a mode's motion, so it may also stretch others.", "Stability away from Γ wasn't calculated.", "The values leave out spin–orbit coupling.", "The remaining notes are on the crystal's structure and ground state.", "The gap in r²SCAN is typically 20 to 30% too narrow, by our tests.", "With spin–orbit coupling a gap in r²SCAN is usually too narrow, so it needn't be nearer the real one than the gap without."], "caution": "Some of these results are doubtful; see the notes after them.", "structure": {"cell": {"a": 6.632, "c": 8.122}, "sites": [["Cs", "3a", 0, 0, 0], ["I", "3a", 0, 0, 0.4823], ["O", "9b", 0.1399, 0.8601, 0.3787]], "relaxed_in": "r²SCAN", "starting_structure": "a calculated one from the Open Quantum Materials Database"}, "values": {"lines_allowed_by_symmetry": 7, "strongest_line_cm-1": 767, "strongest_line_percent_of_area": 48, "strongest_line_efficiency_1e-9_per_cm_per_sr": 680, "total_efficiency_1e-9_per_cm_per_sr": 1400, "lines": [{"frequency_cm-1": 78, "symmetry": "A1", "area_percent_of_strongest": 1, "kinetic_energy_and_motion": "Cs 57%, I 32%"}, {"frequency_cm-1": 78, "symmetry": "E", "area_percent_of_strongest": 2, "kinetic_energy_and_motion": "Cs 57%, I 32%"}, {"frequency_cm-1": 153, "symmetry": "E", "area_percent_of_strongest": 8, "kinetic_energy_and_motion": "O 94%; turns IO₃ groups"}, {"frequency_cm-1": 299, "symmetry": "E", "area_percent_of_strongest": 8, "kinetic_energy_and_motion": "O 92%; bends IO₃ groups"}, {"frequency_cm-1": 338, "symmetry": "A1", "area_percent_of_strongest": 2, "kinetic_energy_and_motion": "O 81%, I 19%; bends IO₃ groups"}, {"frequency_cm-1": 740, "symmetry": "E", "area_percent_of_strongest": 87, "kinetic_energy_and_motion": "O 87%; stretches I–O antisymmetrically"}, {"frequency_cm-1": 767, "symmetry": "A1", "area_percent_of_strongest": 100, "kinetic_energy_and_motion": "O 92%; stretches I–O symmetrically"}], "optical_modes_by_where_symmetry_allows_them": {"Raman and infrared": "3A1 + 4E", "neither Raman nor infrared": "A2"}, "mean_electronic_permittivity": 3.19}, "ground_state": {"method": "r²SCAN", "program": "dft", "energy_above_hull_meV_per_atom": 0, "magnetic_order": "none"}, "notes_on_the_results": {"notes": ["The line at 740 cm⁻¹ is 87% as strong as the strongest, so a small error could make them change places.", "In the vibration at 767 cm⁻¹, with the largest move of an atom taken as 0.1 Å, the first-order changes of length include +0.11 Å for I–O (1.81 Å long) and −0.03 to 0.00 Å for Cs–O (3.23 to 3.47 Å long, and changing most at 3.23).", "Polar modes are given at their transverse frequencies, with only the Raman area that is scattered within about 15 cm⁻¹ of those. Their longitudinal and oblique waves scatter at other frequencies, up to 806 cm⁻¹, and are left out of the lines, the total and the shares."]}, "run_times": {"this_property": ["r²SCAN DFPT Γ-point phonons, permittivity and Born charges with their ground state (5 atoms, 108 k-points, further k-points of its own for the field's response): 24 s on 4 vCPUs (AMD EPYC).", "r²SCAN DFPT Raman tensors and χ⁽²⁾ with their ground state (5 atoms, 4×4×4 k-mesh, 6×6×6 k-mesh for the density and further k-points of its own for the field's response): 31 s on 16 vCPUs (AMD EPYC).", "Together these used 9.9 vCPU-minutes."]}}